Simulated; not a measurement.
{"material": "amorphous Nb₂O₅", "defect": "Al in place of Nb", "method": "These results are calculated by density functional theory, in the hybrid HSE06 unless a key names another functional. The film is modelled by 6 periodic cells, with no surface, which were chosen from 8 for a low energy and a wide gap. First the learned potential PET-MAD-S 1.6 quenched them from the melt at about 60 K/ps, with springs to keep hot anions from pairing. r²SCAN then aged each by keeping whichever of over 100 local disturbances lowered it, and r²SCAN+rVV10 relaxed it to zero stress. Plain r²SCAN then relaxed its atoms once more. Each site is a random Nb atom of a cell. The film only relaxes about the defect, and isn't melted or annealed with it, so an impurity that was there during growth may be bonded otherwise. Our plane-wave PAW DFT code relaxed each charge at fixed volume and spin, first in r²SCAN (500 eV) from distorted starts and from the neighbouring charges' structures, and then in HSE06 (450 eV) from the best of those, at Γ. Spin–orbit coupling and zero-point motion are left out. Charged cells have Kumagai and Oba's correction, and vertical levels that of Gake et al., both in our own code, with the film's dielectric constants from perturbation theory in r²SCAN, at Γ in one to three of its cells.", "known_error": "In our tests, mostly on vacancies, H and main-group guests in oxides and nitrides, a site's thermodynamic level in HSE06 moved by 0.05 eV in VASP at the same structures (root mean square), by 0.2 in a cell four times as large, and by 0.2 with 60% more starts, which moved a mean of six sites by 0.1. Most hardly moved, and a few by 1 eV or more. Those starts moved HSE06's vertical levels by 0.4 eV, and formation energies in both HSE06 and r²SCAN by 0.2, apart from two sites in Si₃N₄. Where we compared them, HSE06's gaps of such cells lay from about 1.5 eV under measured ones (SiO₂ and AlN) to about 1 over (Nb₂O₅), so whether a level near an edge is in a real film's gap isn't settled.", "check_against_measurements": "In HSE06, eleven vertical levels in amorphous oxides were 0.9 eV from measured absorption, photoemission and detrapping energies (root mean square), which misses our bar of 0.6, though an absorption also has the attraction that these leave out. The error in a change was 1.2 eV, against 2.1 for predicting none. HSE06's thermodynamic levels in two silicate glasses failed against redox potentials in melts: under 80% of pairs were in order, and changes were worse than predicting none. A melt compensates each charge and these cells don't, and the errors follow the defect's charge, by about 1 eV for each unit.", "warnings": ["Some of these results are doubtful; see the notes after them."], "definitions": "A level is the Fermi level at which two relaxed charges are equal in energy, whatever barrier lies between them. A vertical level keeps the atoms of its first charge, and has no attraction between electron and hole. Each method's edges are its own highest filled and lowest empty levels of the same cell with nothing added. They can be tail states, and they and the film's own traps can lie on the miscoordinated atoms that a fast quench leaves. U is the level at which a charge gains an electron less that at which it loses one. It is given only at sites where every carrier is on or beside the defect, and the spin on the Al changes in both steps with no bond between anions made or broken, so its mean needn't be the difference of the mean levels. A carrier counts as spread if under about half of it lies in a sphere of 15 atoms' volume. So small a cell can't hold a shallow, hydrogen-like state. A state with no unpaired electron is spin-restricted. Each method has its own state of each charge, which is the lowest that it found, except that one with a spread carrier has to be 0.7 eV lower to count, and one with a carrier trapped elsewhere 0.5 eV. Charges that weren't tried can be lower, as the film itself can trap further carriers. A bond is any contact within 0.45 Å of the covalent radii's sum that no third atom bridges at over 80°. Formation energies have the Fermi level at the method's own valence edge, and exchange atoms with fcc Al and bcc Nb. They leave out what the glass itself gained, where undoing the defect shows a gain. If the Al held all the change, its formal valence would be the charge plus 5. An atom's spin or share is that in its Voronoi cell.", "charges_tried": ["0", "−1", "−2"], "site": "6 of 6", "place_angstrom": [6.91, 3.83, 10.69], "bonds_of_the_Nb_that_was_there_in_r2scan": "O at 1.85, O at 1.86, O at 1.89, O at 2.02, O at 2.03 Å", "the_host_cells_atoms_by_number_of_bonds_in_r2scan": {"Nb": {"5": 9, "6": 20, "7": 1}, "O": {"2": 53, "3": 22}}, "structure_before_relaxing_made_from_the_r2scan_host": {"lattice_angstrom": [[11.808, 0.078, 0.172], [0.081, 12.061, 0.189], [0.17, 0.193, 11.564]], "positions_angstrom": {"Nb1": [1.4, 2.1, 8.36], "Nb2": [10.5, 6.53, 1.92], "Nb3": [9.65, 1.28, 10.69], "Nb4": [4.35, 5.59, 1.29], "Nb5": [10.53, -0.18, 7.41], "Nb6": [2.66, 8.62, 11.53], "Nb7": [7.25, 11.59, 5.54], "Nb8": [3.78, 3.42, 11.04], "Nb9": [8.13, 6.07, 8.19], "Nb10": [0.38, 10.86, 0.09], "Nb11": [7.42, 11.78, 2.17], "Nb12": [10.66, 3.67, 7.76], "Nb13": [3.9, 12.07, 6.89], "Nb14": [3.47, 6.8, 9.14], "Nb15": [1.7, 10.19, 8.16], "Nb16": [0.68, 6.82, 7.58], "Nb17": [5.21, 10.24, 10.02], "Nb18": [7.76, 9.81, 8.14], "Nb19": [9.31, 5.23, 4.68], "Nb20": [3.85, 11.84, 0.8], "Nb21": [2.68, 10.87, 4.25], "Nb22": [6.18, 6.66, 3.49], "Nb23": [5.4, 8.5, 6.5], "Nb24": [10.26, 8.27, 10.38], "Nb25": [0.39, 8.08, 4.06], "Nb26": [10.78, 11.49, 3.69], "Nb27": [8.99, 3.09, 1.9], "Nb28": [7.23, 8.33, 1.03], "Nb29": [9.76, 2.01, 5.07], "O30": [9.65, 0.31, 9.01], "O31": [8.76, 11.16, 7.08], "O32": [6.53, 8.37, 2.99], "O33": [4.56, 5.55, 3.13], "O34": [7.86, 4.0, 0.78], "O35": [9.3, 9.25, 8.92], "O36": [8.95, 4.15, 8.1], "O37": [3.13, 1.52, 7.48], "O38": [3.54, 11.09, 2.6], "O39": [8.52, 8.05, 11.17], "O40": [2.12, 8.45, 7.82], "O41": [8.92, 11.32, 3.78], "O42": [4.06, 8.52, 9.94], "O43": [11.63, 10.32, 7.73], "O44": [5.38, 2.93, 10.02], "O45": [1.07, 11.57, 3.88], "O46": [8.59, 12.14, 0.4], "O47": [10.52, 1.47, 3.41], "O48": [10.65, 0.1, 5.48], "O49": [1.2, 9.24, 1.0], "O50": [8.76, 3.35, 3.97], "O51": [7.39, 7.77, 7.79], "O52": [10.42, 3.85, 5.63], "O53": [1.55, 10.18, 10.07], "O54": [5.68, 9.51, 8.2], "O55": [1.85, -0.2, 0.31], "O56": [0.6, 7.28, 5.76], "O57": [7.88, 1.55, 2.22], "O58": [11.63, 7.89, 9.05], "O59": [11.06, 9.59, 4.28], "O60": [0.93, 3.16, 7.03], "O61": [9.0, 7.5, 2.02], "O62": [0.61, 0.41, 8.04], "O63": [2.15, 5.81, 8.1], "O64": [5.83, 7.07, 5.28], "O65": [11.31, 5.48, 7.65], "O66": [4.27, 9.58, 5.63], "O67": [11.33, 2.8, 9.3], "O68": [7.06, 9.7, 6.09], "O69": [6.43, 11.58, 3.91], "O70": [2.22, 11.02, 6.42], "O71": [6.16, 9.24, 11.4], "O72": [7.09, 10.8, 9.58], "O73": [10.04, 2.34, 0.6], "O74": [3.72, 12.33, 5.03], "O75": [10.76, 6.7, 0.09], "O76": [7.69, 5.64, 3.65], "O77": [3.58, 10.91, 8.48], "O78": [8.21, 2.59, 10.23], "O79": [10.92, 9.77, 11.18], "O80": [10.13, 4.73, 2.36], "O81": [9.44, 6.61, 9.2], "O82": [2.89, 4.44, 0.81], "O83": [3.63, 1.73, 0.57], "O84": [8.56, 5.84, 6.23], "O85": [6.29, 6.77, 12.87], "O86": [10.43, 6.61, 4.22], "O87": [5.85, 12.08, 6.72], "O88": [8.09, 1.23, 5.4], "O89": [7.86, 10.03, 1.57], "O90": [5.8, 11.97, 1.4], "O91": [12.19, 7.25, 2.57], "O92": [4.55, 7.18, 7.61], "O93": [3.89, 10.16, 11.7], "O94": [3.44, 7.24, 1.1], "O95": [5.35, 4.08, 0.52], "O96": [11.53, 12.59, 11.05], "O97": [1.99, 9.0, 4.07], "O98": [11.13, 11.21, 1.91], "O99": [4.16, 5.46, 10.14], "O100": [2.41, 2.93, 9.84], "O101": [6.97, 5.29, 9.54], "O102": [1.99, 7.28, 10.41], "O103": [4.86, 12.02, 10.57], "O104": [10.28, 1.85, 7.01], "Al105": [6.91, 3.83, 10.69]}}, "gap_in_hse06_ev": 4.32, "gap_in_r2scan_ev": 3.23, "levels": [{"charges": "0/−1", "above_valence_edge_in_hse06_ev": 2.21, "below_conduction_edge_in_hse06_ev": 2.11, "above_valence_edge_in_r2scan_ev": 1.2, "notes_on_hse06": ["Here the spin changes on the atoms beside the Al, and hardly on the Al itself."]}, {"charges": "−1/−2", "above_valence_edge_in_hse06_ev": 1.05, "below_conduction_edge_in_hse06_ev": 3.27, "above_valence_edge_in_r2scan_ev": 0.39, "notes_on_hse06": ["Here the spin changes on the atoms beside the Al, and hardly on the Al itself."]}, {"charges": "0/−2", "above_valence_edge_in_hse06_ev": 1.63, "below_conduction_edge_in_hse06_ev": 2.69, "above_valence_edge_in_r2scan_ev": 0.79}], "vertical_levels": [{"from_charge": "−1", "to_charge": "−2", "above_valence_edge_in_hse06_ev": 3.33, "below_conduction_edge_in_hse06_ev": 0.99}], "states_in_hse06": [{"charge": "0", "unpaired_electrons": 0, "carriers": "on or beside the defect", "lowest_of_the_charges_tried_at_fermi_levels": "below 1.63 eV", "formation_energy_in_r2scan_ev": 3.44, "bonds_of_the_added_Al": "O at 1.75, O at 1.79, O at 1.79, O at 1.86, O at 2.16 Å", "new_bonds_between_anions": ["O36–O78 at 1.41 Å"], "other_minima": [{"uncorrected_energy_over_this_in_hse06_ev": 0.23, "unpaired_electrons": 0}, {"uncorrected_energy_over_this_in_hse06_ev": 0.3, "unpaired_electrons": 0}], "unpaired_electrons_tried_in_either_method": [0, 2], "starts": {"HSE06": 3, "r²SCAN": 23}, "largest_force_ev_per_angstrom": 0.033, "relaxed_positions_of_atoms_that_moved_over_0.15_angstrom": {"Nb1": [1.61, 2.14, 8.6], "Nb3": [9.71, 1.44, 10.61], "Nb5": [10.22, -0.21, 7.36], "Nb7": [7.12, 11.62, 5.63], "Nb8": [4.13, 3.44, 11.07], "Nb12": [10.98, 3.58, 7.68], "Nb13": [3.8, 12.2, 6.89], "Nb15": [1.75, 10.32, 8.22], "Nb18": [7.66, 9.65, 8.16], "Nb19": [9.23, 5.11, 4.79], "Nb22": [6.26, 6.79, 3.5], "Nb23": [5.2, 8.56, 6.49], "O30": [9.54, 0.49, 8.92], "O31": [8.61, 11.06, 7.07], "O32": [6.7, 8.51, 3.05], "O33": [4.67, 5.66, 3.2], "O34": [7.87, 3.81, 0.62], "O36": [9.16, 3.78, 8.65], "O37": [3.22, 1.72, 7.39], "O40": [1.91, 8.56, 7.76], "O41": [9.03, 11.34, 3.46], "O43": [11.63, 10.67, 7.95], "O44": [5.69, 2.86, 10.3], "O46": [8.38, 12.52, 0.2], "O48": [10.49, -0.03, 5.42], "O54": [5.62, 9.37, 8.24], "O62": [1.3, 0.4, 8.64], "O63": [2.01, 5.85, 8.06], "O64": [5.75, 7.25, 5.24], "O66": [4.12, 9.68, 5.61], "O67": [11.52, 2.72, 9.32], "O68": [6.9, 9.72, 6.15], "O70": [2.15, 11.19, 6.48], "O76": [7.66, 5.64, 3.82], "O78": [8.67, 3.09, 9.78], "O80": [10.04, 4.74, 2.22], "O81": [9.42, 6.53, 9.37], "O82": [3.12, 4.37, 0.94], "O84": [8.53, 5.43, 6.46], "O85": [6.35, 6.93, 13.02], "O86": [10.31, 6.44, 4.29], "O89": [7.91, 10.19, 1.38], "O92": [4.32, 7.23, 7.51], "O95": [5.46, 4.5, 0.28], "O96": [11.34, 12.45, 11.04], "O98": [11.31, 11.2, 1.9], "O99": [4.05, 5.34, 9.92], "O100": [2.68, 2.93, 9.9], "O104": [10.46, 1.74, 6.94], "Al105": [6.97, 4.03, 10.73]}}, {"charge": "−1", "unpaired_electrons": 1, "carriers": "on or beside the defect", "formation_energy_in_r2scan_ev": 4.64, "correction_included_in_hse06_ev": 0.23, "bonds_of_the_added_Al": "O at 1.78, O at 1.80, O at 1.85, O at 1.88, O at 1.90 Å", "atoms_with_most_spin": [{"atom": "O44", "spin": 0.7, "from_the_added_atom_angstrom": 1.9, "bonds": "Al at 1.90, Nb at 1.97 Å"}, {"atom": "O95", "spin": 0.3, "from_the_added_atom_angstrom": 1.9, "bonds": "Al at 1.88, Nb at 2.04, Nb at 2.10 Å"}], "other_minima": [{"uncorrected_energy_over_this_in_hse06_ev": -0.09, "unpaired_electrons": 1, "carriers": "some trapped elsewhere in the film"}, {"uncorrected_energy_over_this_in_hse06_ev": 0.09, "unpaired_electrons": 1}, {"uncorrected_energy_over_this_in_hse06_ev": 0.61, "unpaired_electrons": 1}, {"uncorrected_energy_over_this_in_hse06_ev": 1.9, "unpaired_electrons": 1, "carriers": "some trapped elsewhere in the film"}], "unpaired_electrons_tried_in_either_method": [1], "starts": {"HSE06": 5, "r²SCAN": 14}, "largest_force_ev_per_angstrom": 0.029, "relaxed_positions_of_atoms_that_moved_over_0.15_angstrom": {"Nb2": [10.37, 6.51, 2.02], "Nb3": [9.4, 1.27, 10.7], "Nb4": [4.4, 5.68, 0.9], "Nb8": [3.74, 3.26, 11.13], "Nb9": [8.11, 5.99, 8.38], "Nb14": [3.48, 6.96, 9.11], "Nb19": [9.0, 5.15, 4.79], "Nb22": [5.95, 6.57, 3.42], "O32": [6.26, 8.27, 2.87], "O33": [4.45, 5.54, 2.81], "O36": [9.14, 4.19, 8.24], "O37": [3.25, 1.57, 7.37], "O39": [8.55, 8.19, 11.21], "O42": [3.96, 8.7, 9.84], "O46": [8.44, 12.04, 0.41], "O60": [1.0, 3.14, 6.88], "O61": [8.81, 7.39, 2.04], "O64": [5.63, 7.07, 5.18], "O67": [11.56, 2.89, 9.22], "O75": [10.75, 6.85, 0.23], "O76": [7.44, 5.51, 3.67], "O80": [10.1, 4.68, 2.13], "O84": [8.25, 5.65, 6.35], "O85": [6.3, 6.7, 12.69], "O86": [10.1, 6.46, 4.23], "O89": [7.75, 9.98, 1.69], "O91": [12.04, 7.22, 2.75], "O94": [3.4, 7.27, 0.95], "O95": [5.33, 3.98, 0.25], "O99": [4.32, 5.92, 10.31], "O100": [2.53, 2.87, 9.75]}}, {"charge": "−2", "unpaired_electrons": 0, "lowest_of_the_charges_tried_at_fermi_levels": "above 1.63 eV", "formation_energy_in_r2scan_ev": 5.02, "correction_included_in_hse06_ev": 0.46, "bonds_of_the_added_Al": "O at 1.79, O at 1.83, O at 1.85, O at 1.88, O at 1.89 Å", "unpaired_electrons_tried_in_either_method": [0, 2], "starts": {"HSE06": 2, "r²SCAN": 10}, "largest_force_ev_per_angstrom": 0.042, "relaxed_positions_of_atoms_that_moved_over_0.15_angstrom": {"Nb1": [1.55, 2.15, 8.15], "Nb2": [10.41, 6.48, 2.07], "Nb3": [9.38, 1.28, 10.7], "Nb8": [3.95, 3.46, 10.8], "Nb9": [8.13, 5.98, 8.42], "Nb12": [10.81, 3.72, 7.71], "Nb13": [4.0, 11.97, 6.8], "Nb19": [9.05, 5.15, 4.82], "Nb20": [3.78, 11.93, 0.68], "Nb21": [2.61, 11.11, 4.16], "Nb25": [0.57, 8.29, 4.03], "O36": [9.18, 4.18, 8.27], "O37": [3.26, 1.46, 7.3], "O38": [3.42, 11.31, 2.51], "O39": [8.56, 8.18, 11.29], "O45": [1.02, 11.83, 3.85], "O46": [8.4, 12.05, 0.41], "O55": [1.82, -0.16, 0.15], "O56": [0.6, 7.47, 5.67], "O60": [1.04, 3.16, 6.8], "O61": [8.87, 7.37, 2.09], "O64": [5.62, 7.07, 5.25], "O65": [11.33, 5.57, 7.45], "O66": [4.44, 9.69, 5.85], "O67": [11.65, 2.94, 9.17], "O73": [9.94, 2.22, 0.6], "O75": [10.78, 6.8, 0.27], "O76": [7.48, 5.53, 3.73], "O80": [10.12, 4.66, 2.18], "O81": [9.45, 6.58, 9.41], "O83": [3.65, 1.75, 0.4], "O84": [8.29, 5.64, 6.39], "O86": [10.15, 6.45, 4.25], "O89": [7.78, 10.0, 1.73], "O91": [12.1, 7.22, 2.76], "O95": [5.37, 4.23, 0.34], "O97": [2.17, 9.18, 3.98], "O99": [4.07, 5.49, 10.02], "O100": [2.61, 2.96, 9.56]}}], "notes_on_the_results": {"warnings": ["A later check found that this learned potential's quench tends to leave Nb₂O₅ too open. We haven't tested how that affects the defects."]}}